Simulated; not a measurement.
{"formula": "CeWO4Cl", "space_group": "Pc", "property": "a calculation that gave no result", "of": "relaxed structure and ground state", "method": {"name": "BEEF-vdW", "program": "VASP 6.6.1", "in_general": "The crystal is relaxed with density functional theory in VASP, a plane-wave PAW code, using BEEF-vdW, a nonlocal van der Waals functional that was trained on molecules, solids and surfaces, with spin. DFT starts from a learned potential's guess (PET-MAD or PET-OMat) where that lies near the starting structure, and from the starting structure too where the guess goes far. A few collinear magnetic orders are tried wherever a moment survives, and the relaxation keeps the starting symmetry unless such an order lowers it. All this is at 0 K, for perfectly ordered crystals, without zero-point energy, spin–orbit coupling or a Hubbard U. VASP gives the energies, forces and stresses, and our own optimiser moves the atoms and the cell, with the stress corrected for the finite cutoff."}, "notes": ["Its times may leave out other runs that it had begun."], "structure": {"relaxed_in": null, "starting_structure": "a measured one from the Crystallography Open Database", "before_relaxation": {"space_group": "Pc", "cell": {"a": 19.606, "b": 5.895, "c": 7.801, "beta": 101.47}, "sites": [["Ce", "2a", 0, 0.0523, 0], ["Ce", "2a", 0.2076, 0.447, 0.8499], ["Ce", "2a", 0.5, 0.0542, 0.7458], ["Ce", "2a", 0.7077, 0.4475, 0.1028], ["W", "2a", 0.2817, 0.0029, 0.1087], ["W", "2a", 0.4254, 0.4984, 0.9294], ["W", "2a", 0.7819, 0.0014, 0.9141], ["W", "2a", 0.9262, 0.497, 0.7389], ["O", "2a", 0.2398, 0.276, 0.586], ["O", "2a", 0.2408, 0.2702, 0.1498], ["O", "2a", 0.2746, 0.0764, 0.8788], ["O", "2a", 0.335, 0.494, 0.9282], ["O", "2a", 0.3714, 0.008, 0.673], ["O", "2a", 0.4269, 0.4361, 0.705], ["O", "2a", 0.47, 0.243, 0.0193], ["O", "2a", 0.4741, 0.2338, 0.4542], ["O", "2a", 0.7403, 0.2711, 0.8424], ["O", "2a", 0.7413, 0.2776, 0.3952], ["O", "2a", 0.7705, 0.0649, 0.1379], ["O", "2a", 0.834, 0.487, 0.669], ["O", "2a", 0.8715, 0.028, 0.4291], ["O", "2a", 0.9343, 0.4565, 0.9679], ["O", "2a", 0.9731, 0.239, 0.2623], ["O", "2a", 0.9741, 0.2463, 0.7056], ["Cl", "2a", 0.0917, 0.4903, 0.0445], ["Cl", "2a", 0.1145, 0.0108, 0.8077], ["Cl", "2a", 0.5919, 0.4882, 0.7957], ["Cl", "2a", 0.615, 0.0153, 0.0579]]}}, "notes_on_the_results": {"notes": ["It was stopped before it finished."]}, "run_times": {"this_calculation": ["The learned potential PET-MAD, first guess at the structure, which DFT may not use (56 atoms): 25 s on 4 vCPUs (AMD EPYC).", "VASP, BEEF-vdW single point, 2 runs (56 atoms, 9 k-points, spin-polarised, light settings): 2.0 to 3.6 h each on 32 vCPUs (AMD EPYC).", "The learned potential PET-OMat, finite-difference Hessian to precondition DFT's relaxation, 2 runs (56 atoms): 27 to 59 s each on 4 vCPUs (AMD EPYC).", "VASP, BEEF-vdW relaxation, unfinished, 2 runs (56 atoms, spin-polarised): 5.0 h (24 k-points) and 10 h (9 k-points) on 32 vCPUs (AMD EPYC).", "Together these used 656 vCPU-hours."]}}